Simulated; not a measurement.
{"formula": "BaIn4Bi2", "space_group": "P4_2/mnm", "property": "relaxed structure and formation energy", "method": {"name": "r²SCAN+rVV10", "program": "dft"}, "notes": ["A learned potential took the relaxation's first steps, and DFT finished it. No distortion of lower symmetry was looked for, except any that an order of spins or orbitals brings, so the crystal may be unstable against one.", "The values with spin–orbit coupling rest on a further run, with no atom moved. All the others leave it out.", "The hull is built from a list of measured and predicted phases of these elements, in the same method. Most of those were relaxed by a learned potential and then loosely by DFT, which in a few left the potential's cell as it was.", "Without spin–orbit coupling, which lowers free atoms of Tl, Pb, Bi and Po, the cohesive energy is too high.", "The states at the Fermi level are averaged over about 0.1 eV.", "The formation energy is relative to bcc Ba, fcc In and rhombohedral Bi.", "Our list of phases has no other structure of this formula, so none was compared."], "values": {"formation_energy_eV_per_atom": -0.312, "energy_above_hull_meV_per_atom": 76, "cohesive_energy_eV_per_atom": 2.87, "band_gap_eV": 0.0, "states_at_fermi_level_per_eV_per_atom": 0.42, "unenhanced_sommerfeld_coefficient_mJ_per_K2_per_mol_of_atoms": 0.99, "density_g_per_cm3": 7.57, "volume_Å3_per_atom": 31.79, "magnetic_order": "none", "formation_energy_with_spin_orbit_eV_per_atom": -0.308, "band_gap_with_spin_orbit_eV": 0.0, "states_at_fermi_level_with_spin_orbit_per_eV_per_atom": 0.43, "dimensions_of_bonding": 3, "is_polar": false, "nearest_neighbours_Å": {"In–In": 3.09, "In–Bi": 3.12, "Ba–Bi": 3.73}, "neighbours": {"Ba": "6 Bi (2 at 3.73 and 4 at 3.80 Å) and 12 In (4 at 3.80 and 8 at 4.36 Å)", "In": "6 In (1 at 3.09, 1 at 3.33 and 4 at 3.50 Å), 3 Bi (1 at 3.12 and 2 at 3.29 Å) and 3 Ba (1 at 3.80 and 2 at 4.36 Å) [1 more Bi at 4.00 Å]", "Bi": "6 In (2 at 3.12 and 4 at 3.29 Å) and 3 Ba (1 at 3.73 and 2 at 3.80 Å)"}, "lowest_mixture_of_other_formulas": [{"formula": "BaIn4", "space_group": "I4/mmm", "share_of_atoms": 0.357, "formation_energy_eV_per_atom": -0.516, "structure_is_from": "the Materials Project"}, {"formula": "BaIn2Bi2", "space_group": "P2_1/m", "share_of_atoms": 0.357, "formation_energy_eV_per_atom": -0.538, "structure_is_by_analogy": true}, {"formula": "InBi", "space_group": "F-43m", "share_of_atoms": 0.286, "formation_energy_eV_per_atom": -0.04, "structure_is_from": "the Materials Project"}], "energy_above_that_mixture_meV_per_atom": 76}, "structure": {"cell": {"a": 9.028, "c": 5.461}, "sites": [["Ba", "2a", 0, 0, 0], ["In", "8i", 0.1377, 0.6017, 0], ["Bi", "4f", 0.2925, 0.2925, 0]], "relaxed_in": "r²SCAN+rVV10", "before_relaxation": {"source": "a calculated one from the Alexandria database", "space_group": "P4_2/mnm", "cell": {"a": 9.25, "c": 5.449}, "sites": [["Ba", "2a", 0, 0, 0], ["In", "8i", 0.1369, 0.6021, 0], ["Bi", "4f", 0.2921, 0.2921, 0]]}}, "notes_on_the_results": {"notes": ["The InBi in the mixture lies 13 meV per atom below a measured form, which is in space group P4/nmm (COD 9008957).", "The relaxed crystal is itself among the listed phases, one from Alexandria.", "No moments survive from a start with parallel spins."], "on_the_method": {"known_error": "On compounds with a large volume per atom in our tests, it missed measured formation enthalpies by 0.06 eV per atom and volumes by 1.7% on average. Its competing phases and elements may have used any of our builds. Put on one zero, their energies agreed within 0.13 meV per atom in nine of ten, but about one magnetic run in fifty ended in another state."}}, "run_times": {"relaxation_and_ground_state": ["The learned potential PET-MAD, first guess at the structure, which DFT may not use (14 atoms): 10 s on 4 vCPUs (AMD EPYC).", "r²SCAN+rVV10 single point, 2 runs (14 atoms): 23 s (72 k-points, light settings) and 24 s (24 k-points, spin-polarised) on 4 vCPUs (Intel Xeon).", "r²SCAN+rVV10 single point, 2 runs (14 atoms): 12 s (192 k-points) and 12 s (72 k-points, spin-polarised, light settings) on 16 vCPUs (Intel Xeon).", "r²SCAN+rVV10 relaxation, 2 runs (14 atoms): 16 s (80 k-points, 6 steps) and 26 s (192 k-points, 5 steps) on 16 vCPUs (Intel Xeon).", "r²SCAN+rVV10 single point with band energies (14 atoms, 90 k-points, bands at 77 k-points): 12 s on 16 vCPUs (AMD EPYC).", "r²SCAN+rVV10 single point with density of states (14 atoms, 54 k-points, 432-point k-mesh for the density of states): 18 s on 16 vCPUs (Intel Xeon).", "r²SCAN+rVV10+SOC single point with density of states (14 atoms, 54 k-points, 432-point k-mesh for the density of states): 69 s on 16 vCPUs (Intel Xeon).", "Together these used 48 vCPU-minutes."]}}